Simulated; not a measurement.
{"material": "Ag(111) on MgSiN₂(100) (β-NaFeO₂ structure)", "family": "metal films on covalent crystals", "design": {"metal": "Ag(111)", "substrate": "MgSiN2(100)"}, "interface": "Ag(111) on MgSiN₂(100) (β-NaFeO₂ structure)", "metal_structure": "fcc", "model": "A clean film on a clean face, at 0 K. It is strained to a common cell with at least six of its atoms to a layer, and never to a smaller one or a multiple of that, even where the two lattices match, so it usually meets the face at many different sites. The work of adhesion is the work to part them, or twice the metal's surface energy if that is less. The contact angle follows from it by the Young–Dupré equation.", "method": "r²SCAN+rVV10 with PAW at 450 eV, in the DFT code. The learned potential PET-MAD searched for the face's reconstruction and the film's placing, and DFT relaxed the lowest that it found, with the ceramic's lower half held and the film's outer layers rigid. There is no dipole correction. Each material's crystal and surface energy, and an insulator's band edges, were calculated once beforehand, and aren't among this design's timed runs.", "check_against_measurements": {"summary": "This method failed its check. The work of adhesion was compared with published wetting, mostly read at second hand. Nearly all is of liquid drops, whose works were divided by 0.78, the median ratio of the liquids' measured tensions to the calculated surface energies. On 27 pairs, changes were 0.65 J/m² off, where 0.45 was allowed and predicting none gives 0.61, and the values were 0.7 J/m² too high on average, perhaps because the measured faces were oxidised. Changes of metal on one crystal were 0.44 off, against 0.70, and changes of crystal 0.92, against 0.36. The angle was not scored, and the height and the barrier are unchecked. Only six of the listed crystals were compared, and no film of Sb, Bi or a compound.", "properties": {}}, "work_of_adhesion_J_per_m2": 1.32, "work_to_part_J_per_m2": 1.32, "work_to_part_before_sides_relax_J_per_m2": 1.75, "work_to_part_by_PET_MAD_J_per_m2": 0.9, "given_back_as_sides_relax_J_per_m2": {"film": 0.05, "ceramic": 0.38}, "contact_angle_degrees": 86, "metal_surface_energy_J_per_m2": 1.24, "ceramic_surface_energy_mean_of_both_faces_J_per_m2": 2.28, "first_layer_above_highest_ceramic_atom_angstrom": 2.23, "first_layer_to_nearest_ceramic_atom": {"Ag–N": {"least_angstrom": 2.23, "mean_angstrom": 2.9, "film_atoms": 14, "film_atoms_near_the_least": 5, "near_means_within_angstrom": 0.35}, "Ag–Mg": {"least_angstrom": 2.69, "mean_angstrom": 3.19, "film_atoms": 14, "film_atoms_near_the_least": 4, "near_means_within_angstrom": 0.35}, "Ag–Si": {"least_angstrom": 2.57, "mean_angstrom": 3.23, "film_atoms": 14, "film_atoms_near_the_least": 3, "near_means_within_angstrom": 0.35}}, "in_the_top_angstrom_of_a_cell_of_the_bare_face": "3 N, 2 Mg and 2 Si", "area_angstrom2": 96.2, "film_principal_strains": [-0.0025, -0.0417], "angle_as_laid_between_film_shortest_in_plane_bond_and_face_shortest_repeat_degrees": 29.0, "k_mesh": [5, 2, 1], "electron_barrier_with_HSE06_edges_eV": 3.47, "ceramic_HSE06_gap_on_its_mesh_eV": 5.58, "barrier_range_over_the_middle_atoms_eV": 0.55, "barrier_definition": "The bulk's HSE06 conduction edge, lined up on the electrostatic potential at the slab's middle atoms, less the slab's r²SCAN+rVV10 Fermi level. The range is the span of those atoms' line-ups. That span is between single sites of a thin, relaxed slab, and isn't the mean's error. In 173 test designs the innermost atoms alone moved the mean by at most about 0.25 eV.", "bulk_HSE06_and_r2SCAN_edges_seconds_on_16_CPUs": 57, "crystals": ["MgSiN₂ is indexed in Pna21, with a = 5.263 Å, b = 6.444 Å, c = 4.979 Å, as DFT relaxed it. It started from the Materials Project's entry mp-3677, which PET-MAD relaxed first."], "structure_relaxed_by_PET_MAD": {"cell_angstrom": [[0.0, 4.979, 0.0], [-19.332, 0.0, 0.0], [0.0, 0.0, 29.446]], "elements": ["N", "N", "N", "Mg", "Mg", "Mg", "Si", "Si", "Si", "N", "N", "N", "N", "N", "N", "Si", "Si", "Si", "Mg", "Mg", "Mg", "N", "N", "N", "N", "N", "N", "Mg", "Mg", "Mg", "Si", "Si", "Si", "N", "N", "N", "N", "N", "N", "Si", "Si", "Si", "Mg", "Mg", "Mg", "N", "N", "N", "N", "N", "N", "Mg", "Mg", "Mg", "Si", "Si", "Si", "N", "N", "N", "N", "N", "N", "Si", "Si", "Si", "Mg", "Mg", "Mg", "N", "N", "N", "N", "N", "N", "Mg", "Mg", "Mg", "Si", "Si", "Si", "N", "N", "N", "N", "N", "N", "Si", "Si", "Si", "Mg", "Mg", "Mg", "N", "N", "N", "Ag", "Ag", "Ag", "Ag", "Ag", "Ag", "Ag", "Ag", "Ag", "Ag", "Ag", "Ag", "Ag", "Ag", "Ag", "Ag", "Ag", "Ag", "Ag", "Ag", "Ag", "Ag", "Ag", "Ag", "Ag", "Ag", "Ag", "Ag", "Ag", "Ag", "Ag", "Ag", "Ag", "Ag", "Ag", "Ag", "Ag", "Ag", "Ag", "Ag", "Ag", "Ag", "Ag", "Ag", "Ag", "Ag", "Ag", "Ag", "Ag", "Ag", "Ag", "Ag", "Ag", "Ag", "Ag", "Ag"], "positions_angstrom": [[-5.499, 4.513, 5.5], [-11.943, 4.513, 5.5], [-18.387, 4.513, 5.5], [-5.625, 2.503, 5.537], [-12.069, 2.503, 5.537], [-18.513, 2.503, 5.537], [-2.481, 2.601, 6.056], [-8.925, 2.601, 6.056], [-15.369, 2.601, 6.056], [-2.608, 4.218, 5.852], [-9.052, 4.218, 5.852], [-15.496, 4.218, 5.852], [-3.867, 1.714, 6.28], [-10.311, 1.714, 6.28], [-16.755, 1.714, 6.28], [-4.124, 4.934, 6.349], [-10.567, 4.934, 6.349], [-17.011, 4.934, 6.349], [-0.771, 4.92, 6.391], [-7.215, 4.92, 6.391], [-13.659, 4.92, 6.391], [-0.985, 2.024, 6.592], [-7.428, 2.024, 6.592], [-13.872, 2.024, 6.592], [-4.21, 4.555, 8.116], [-10.654, 4.555, 8.116], [-17.098, 4.555, 8.116], [-4.063, 2.438, 8.281], [-10.506, 2.438, 8.281], [-16.95, 2.438, 8.281], [-0.795, 2.505, 8.318], [-7.239, 2.505, 8.318], [-13.683, 2.505, 8.318], [-0.62, 4.223, 8.411], [-7.064, 4.223, 8.411], [-13.508, 4.223, 8.411], [-5.841, 1.727, 8.925], [-12.285, 1.727, 8.925], [-18.729, 1.727, 8.925], [-5.635, 0.001, 9.025], [-12.079, 0.001, 9.025], [-18.523, 0.001, 9.025], [-2.43, 4.919, 9.099], [-8.874, 4.919, 9.099], [-15.318, 4.919, 9.099], [-2.22, 2.043, 9.228], [-8.664, 2.043, 9.228], [-15.108, 2.043, 9.228], [-5.457, 4.538, 10.723], [-11.894, 4.54, 10.726], [-18.345, 4.541, 10.726], [-5.662, 2.434, 10.869], [-12.103, 2.431, 10.879], [-18.552, 2.433, 10.876], [-2.417, 2.489, 10.934], [-8.852, 2.488, 10.939], [-15.308, 2.491, 10.936], [-2.614, 4.216, 11.038], [-9.05, 4.217, 11.051], [-15.506, 4.219, 11.039], [-3.848, 1.729, 11.544], [-10.282, 1.73, 11.554], [-16.735, 1.734, 11.562], [-4.038, 0.006, 11.641], [-10.476, 0.006, 11.656], [-16.929, 0.008, 11.65], [-0.81, 4.918, 11.732], [-7.24, 4.916, 11.75], [-13.698, 4.923, 11.714], [-1.001, 2.054, 11.871], [-7.432, 2.058, 11.879], [-13.89, 2.056, 11.87], [-4.238, 4.51, 13.338], [-10.68, 4.518, 13.363], [-17.129, 4.522, 13.353], [-4.037, 2.427, 13.524], [-10.463, 2.433, 13.534], [-16.923, 2.431, 13.555], [-0.876, 2.457, 13.604], [-7.292, 2.454, 13.614], [-13.749, 2.466, 13.598], [-0.646, 4.197, 13.695], [-7.063, 4.196, 13.724], [-13.53, 4.208, 13.666], [-5.832, 1.704, 14.19], [-12.277, 1.72, 14.161], [-18.748, 1.707, 14.19], [-5.638, 0.012, 14.242], [-12.12, 0.03, 14.194], [-18.562, 0.016, 14.214], [-2.462, -0.05, 14.367], [-8.879, -0.043, 14.376], [-15.334, -0.036, 14.375], [-2.293, 2.002, 14.437], [-8.714, 2.006, 14.443], [-15.151, 2.02, 14.479], [-19.397, 6.868, 16.635], [-18.046, 4.364, 16.686], [-22.16, 6.916, 16.645], [-20.801, 4.382, 16.92], [-24.99, 6.9, 16.614], [-23.635, 4.408, 16.667], [-27.81, 6.892, 16.683], [-26.381, 4.387, 16.768], [-30.578, 6.844, 16.648], [-29.193, 4.358, 16.906], [-33.319, 6.828, 16.629], [-31.889, 4.349, 16.694], [-35.999, 6.837, 16.712], [-34.648, 4.319, 17.007], [-19.453, 3.477, 19.183], [-18.088, 5.974, 19.124], [-22.246, 3.51, 19.161], [-20.845, 6.026, 19.168], [-24.982, 3.503, 19.135], [-23.601, 6.023, 19.08], [-27.733, 3.501, 19.176], [-26.362, 6.018, 19.111], [-30.519, 3.471, 19.204], [-29.126, 6.018, 19.172], [-33.242, 3.456, 19.202], [-31.898, 5.97, 19.105], [-36.057, 3.467, 19.225], [-34.649, 5.997, 19.217], [-19.458, 5.112, 21.593], [-18.078, 2.623, 21.593], [-22.22, 5.112, 21.593], [-20.839, 2.623, 21.593], [-24.982, 5.112, 21.593], [-23.601, 2.623, 21.593], [-27.744, 5.112, 21.593], [-26.363, 2.623, 21.593], [-30.505, 5.112, 21.593], [-29.124, 2.623, 21.593], [-33.267, 5.112, 21.593], [-31.886, 2.623, 21.593], [-36.028, 5.112, 21.593], [-34.648, 2.623, 21.593], [-19.458, 6.772, 23.946], [-18.078, 4.282, 23.946], [-22.22, 6.772, 23.946], [-20.839, 4.282, 23.946], [-24.982, 6.772, 23.946], [-23.601, 4.282, 23.946], [-27.743, 6.772, 23.946], [-26.363, 4.282, 23.946], [-30.505, 6.772, 23.946], [-29.124, 4.282, 23.946], [-33.267, 6.772, 23.946], [-31.886, 4.282, 23.946], [-36.028, 6.772, 23.946], [-34.648, 4.282, 23.946]]}, "structure_relaxed_by_DFT": {"cell_angstrom": [[0.0, 4.979, 0.0], [-19.332, 0.0, 0.0], [0.0, 0.0, 29.446]], "elements": ["N", "N", "N", "Mg", "Mg", "Mg", "Si", "Si", "Si", "N", "N", "N", "N", "N", "N", "Si", "Si", "Si", "Mg", "Mg", "Mg", "N", "N", "N", "N", "N", "N", "Mg", "Mg", "Mg", "Si", "Si", "Si", "N", "N", "N", "N", "N", "N", "Si", "Si", "Si", "Mg", "Mg", "Mg", "N", "N", "N", "N", "N", "N", "Mg", "Mg", "Mg", "Si", "Si", "Si", "N", "N", "N", "N", "N", "N", "Si", "Si", "Si", "Mg", "Mg", "Mg", "N", "N", "N", "N", "N", "N", "Mg", "Mg", "Mg", "Si", "Si", "Si", "N", "N", "N", "N", "N", "N", "Si", "Si", "Si", "Mg", "Mg", "Mg", "N", "N", "N", "Ag", "Ag", "Ag", "Ag", "Ag", "Ag", "Ag", "Ag", "Ag", "Ag", "Ag", "Ag", "Ag", "Ag", "Ag", "Ag", "Ag", "Ag", "Ag", "Ag", "Ag", "Ag", "Ag", "Ag", "Ag", "Ag", "Ag", "Ag", "Ag", "Ag", "Ag", "Ag", "Ag", "Ag", "Ag", "Ag", "Ag", "Ag", "Ag", "Ag", "Ag", "Ag", "Ag", "Ag", "Ag", "Ag", "Ag", "Ag", "Ag", "Ag", "Ag", "Ag", "Ag", "Ag", "Ag", "Ag"], "positions_angstrom": [[-5.499, 4.513, 5.5], [-11.943, 4.513, 5.5], [-18.387, 4.513, 5.5], [-5.625, 2.503, 5.537], [-12.069, 2.503, 5.537], [-18.513, 2.503, 5.537], [-2.481, 2.601, 6.056], [-8.925, 2.601, 6.056], [-15.369, 2.601, 6.056], [-2.608, 4.218, 5.852], [-9.052, 4.218, 5.852], [-15.496, 4.218, 5.852], [-3.867, 1.714, 6.28], [-10.311, 1.714, 6.28], [-16.755, 1.714, 6.28], [-4.124, 4.934, 6.349], [-10.567, 4.934, 6.349], [-17.011, 4.934, 6.349], [-0.771, 4.92, 6.391], [-7.215, 4.92, 6.391], [-13.659, 4.92, 6.391], [-0.985, 2.024, 6.592], [-7.428, 2.024, 6.592], [-13.872, 2.024, 6.592], [-4.21, 4.555, 8.116], [-10.654, 4.555, 8.116], [-17.098, 4.555, 8.116], [-4.063, 2.438, 8.281], [-10.506, 2.438, 8.281], [-16.95, 2.438, 8.281], [-0.795, 2.505, 8.318], [-7.239, 2.505, 8.318], [-13.683, 2.505, 8.318], [-0.62, 4.223, 8.411], [-7.064, 4.223, 8.411], [-13.508, 4.223, 8.411], [-5.841, 1.727, 8.925], [-12.285, 1.727, 8.925], [-18.729, 1.727, 8.925], [-5.635, 0.001, 9.025], [-12.079, 0.001, 9.025], [-18.523, 0.001, 9.025], [-2.43, 4.919, 9.099], [-8.874, 4.919, 9.099], [-15.318, 4.919, 9.099], [-2.22, 2.043, 9.228], [-8.664, 2.043, 9.228], [-15.108, 2.043, 9.228], [-5.455, 4.532, 10.723], [-11.893, 4.534, 10.726], [-18.342, 4.536, 10.725], [-5.657, 2.433, 10.862], [-12.1, 2.43, 10.872], [-18.546, 2.432, 10.871], [-2.414, 2.487, 10.929], [-8.85, 2.487, 10.932], [-15.305, 2.489, 10.932], [-2.611, 4.216, 11.039], [-9.047, 4.217, 11.047], [-15.502, 4.219, 11.041], [-3.845, 1.727, 11.544], [-10.28, 1.728, 11.549], [-16.731, 1.732, 11.563], [-4.036, 0.002, 11.64], [-10.474, 0.003, 11.648], [-16.926, 0.004, 11.648], [-0.805, 4.918, 11.727], [-7.239, 4.917, 11.739], [-13.694, 4.922, 11.714], [-0.997, 2.046, 11.861], [-7.428, 2.049, 11.865], [-13.887, 2.047, 11.863], [-4.239, 4.498, 13.332], [-10.673, 4.505, 13.346], [-17.128, 4.51, 13.343], [-4.041, 2.421, 13.516], [-10.463, 2.426, 13.522], [-16.921, 2.423, 13.552], [-0.866, 2.451, 13.588], [-7.287, 2.447, 13.594], [-13.74, 2.457, 13.589], [-0.641, 4.189, 13.683], [-7.061, 4.187, 13.705], [-13.521, 4.197, 13.665], [-5.834, 1.695, 14.177], [-12.272, 1.707, 14.149], [-18.747, 1.699, 14.181], [-5.636, 0.003, 14.232], [-12.102, 0.018, 14.187], [-18.553, 0.006, 14.215], [-2.462, -0.062, 14.341], [-8.881, -0.057, 14.351], [-15.336, -0.05, 14.35], [-2.292, 1.992, 14.414], [-8.71, 1.992, 14.418], [-15.144, 2.004, 14.47], [-19.397, 6.897, 16.601], [-18.049, 4.39, 16.668], [-22.153, 6.946, 16.6], [-20.814, 4.411, 16.887], [-24.99, 6.93, 16.582], [-23.641, 4.436, 16.643], [-27.823, 6.918, 16.639], [-26.384, 4.412, 16.735], [-30.597, 6.871, 16.611], [-29.197, 4.387, 16.866], [-33.338, 6.864, 16.614], [-31.894, 4.369, 16.681], [-36.006, 6.872, 16.705], [-34.658, 4.36, 16.979], [-19.459, 3.49, 19.124], [-18.094, 5.992, 19.076], [-22.252, 3.523, 19.108], [-20.851, 6.04, 19.116], [-24.986, 3.506, 19.087], [-23.604, 6.032, 19.029], [-27.734, 3.522, 19.113], [-26.365, 6.03, 19.062], [-30.514, 3.479, 19.149], [-29.127, 6.035, 19.115], [-33.242, 3.483, 19.144], [-31.898, 5.99, 19.057], [-36.06, 3.487, 19.176], [-34.652, 6.02, 19.168], [-19.46, 5.099, 21.499], [-18.08, 2.61, 21.499], [-22.222, 5.099, 21.499], [-20.841, 2.61, 21.499], [-24.984, 5.099, 21.499], [-23.603, 2.61, 21.499], [-27.745, 5.099, 21.499], [-26.364, 2.61, 21.499], [-30.507, 5.099, 21.499], [-29.126, 2.61, 21.499], [-33.269, 5.099, 21.499], [-31.888, 2.61, 21.499], [-36.03, 5.099, 21.499], [-34.65, 2.61, 21.499], [-19.46, 6.759, 23.852], [-18.079, 4.269, 23.852], [-22.222, 6.759, 23.852], [-20.841, 4.269, 23.852], [-24.984, 6.759, 23.852], [-23.603, 4.269, 23.852], [-27.745, 6.759, 23.852], [-26.364, 4.269, 23.852], [-30.507, 6.759, 23.852], [-29.126, 4.269, 23.852], [-33.269, 6.759, 23.852], [-31.888, 4.269, 23.852], [-36.03, 6.759, 23.852], [-34.65, 4.269, 23.852]]}, "run_times": ["search of a film's placings with PET-MAD (152 atoms): 81 s on 16 vCPUs (Intel Xeon).", "r²SCAN+rVV10 relaxation of a slab, 5 runs (56 to 152 atoms): 121 to 658 s each on 16 vCPUs (Intel Xeon).", "r²SCAN+rVV10 levels of a slab (152 atoms): 243 s on 16 vCPUs (Intel Xeon)."]}